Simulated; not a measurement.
{"formula": "Mg5Au6Ge", "space_group": "Cmmm", "property": "band gap", "method": {"name": "HSE06, without phonons or spin–orbit coupling", "program": "dft", "known_error": "In our tests HSE06 closed several narrow gaps, of up to 0.3 eV, and an optical one of 0.75 eV. A zero can also be false where the real crystal has a lower symmetry."}, "structure": {"cell": {"a": 4.592, "b": 13.802, "c": 6.647}, "sites": [["Mg", "2a", 0, 0, 0], ["Mg", "4i", 0, 0.3317, 0], ["Mg", "4j", 0, 0.3352, 0.5], ["Au", "4l", 0, 0.5, 0.2427], ["Au", "8n", 0, 0.169, 0.2508], ["Ge", "2d", 0, 0, 0.5]], "relaxed_in": "r²SCAN", "starting_structure": "a calculated one from the Alexandria database"}, "values": {"band_gap_eV": 0.0, "band_gap_with_spin_orbit_eV": null}, "ground_state": {"method": "r²SCAN", "program": "dft", "energy_above_hull_meV_per_atom": 58, "band_gap_eV": 0.0, "band_gap_with_spin_orbit_eV": 0.0, "magnetic_order": "none"}, "notes_on_the_results": {"notes": ["HSE06 with spin–orbit coupling wasn't run, since so plain a metal would have no gap with it either."]}, "run_times": {"this_property": ["HSE06 single point with band energies (12 atoms, 72 k-points, bands at 7 k-points): 33 s on 16 vCPUs (Intel Xeon)."]}}